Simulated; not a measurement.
{"formula": "MgAg6Al", "space_group": "P-6m2", "property": "electric field gradients and quadrupole couplings", "method": {"name": "r²SCAN", "program": "dft", "known_error": "In our tests on 74 crystals, 83 quadrupole couplings of various elements lay typically 10% from the measured ones, and within 25% four times in five, though small ones can be far off."}, "notes": ["The gradients are for atoms at rest. Vzz is the tensor's principal value of largest size. A coupling is the size of eQVzz/h, for the isotope's tabulated quadrupole moment Q (Stone, IAEA, INDC(NDS)-0833, 2021). A site's number counts its element's sites in the structure's order."], "caution": "Some of these results are doubtful; see the notes after them.", "values": {"sites": {"Mg": {"Vzz_1e21_V_per_m2": -0.29, "asymmetry": 0.0, "isotope": "25Mg", "quadrupole_coupling_size_MHz": 1.38, "highest_NQR_line_MHz": 0.414}, "Ag1": {"Vzz_1e21_V_per_m2": 4.18, "asymmetry": 0.32}, "Ag2": {"Vzz_1e21_V_per_m2": 1.57, "asymmetry": 0.8}, "Al": {"Vzz_1e21_V_per_m2": -0.06, "asymmetry": 0.0, "Vzz_axis": "along c", "isotope": "27Al", "quadrupole_coupling_size_MHz": 0.201, "highest_NQR_line_MHz": 0.06}}}, "structure": {"cell": {"a": 5.759, "c": 4.728}, "sites": [["Mg", "1a", 0, 0, 0], ["Ag", "3j", 0.498, 0.502, 0], ["Ag", "3k", 0.8332, 0.1668, 0.5], ["Al", "1d", "1/3", "2/3", 0.5]], "relaxed_in": "r²SCAN", "starting_structure": "a calculated one from the Open Quantum Materials Database"}, "ground_state": {"method": "r²SCAN", "program": "dft", "energy_above_hull_meV_per_atom": 21, "magnetic_order": "none"}, "notes_on_the_results": {"notes": ["At Al, a coarser mesh of k-points changes the gradient by 43%.", "By Löwdin's projections, Al's p orbital along the axis of Vzz holds 0.99 electrons, and the two across it 0.96 each on average. These counts move charge from anions to cations, so they compare only between sites with like neighbours, and to about 0.03 electron. In our tests an imbalance of under 0.2 electron followed the gradient poorly.", "At Mg, Ag1 and Ag2, a coarser mesh of k-points may change the gradient by up to a quarter, or by 0.04 × 10²¹ V/m² where it is small.", "Where the asymmetry is near 1, Vzz's sign and axis say little."]}, "run_times": {"this_property": ["r²SCAN single point with electric field gradients (8 atoms, 3,332 k-points): 16 s on 16 vCPUs (AMD EPYC).", "r²SCAN single point with electric field gradients (8 atoms, 1,694 k-points): 32 s on 4 vCPUs (AMD EPYC).", "r²SCAN single point (8 atoms, 891 k-points): 28 s on 4 vCPUs (AMD EPYC).", "Together these used 8.3 vCPU-minutes."]}}